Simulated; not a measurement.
{"formula": "SrPd2In5", "space_group": "Immm", "property": "orbital make-up of the electronic states", "method": {"name": "r²SCAN, with Löwdin's projections of the states", "program": "our DFT code", "known_error": "In our tests on 61 crystals, our DFT code and VASP agreed within 0.05 eV on a centre and 1 point on a share nine times in ten, but another choice of orbitals often changes a share by 10 to 60% of itself, and typically moves a centre by 0.1 eV, or by 0.3 for an early metal's d and 0.7 for a metal's p."}, "notes": ["Our DFT code projects the states on free atoms' orbitals, made orthogonal by Löwdin's method, and our own script averages over energy, so counts and shares are approximate.", "A shell's centre is the mean energy of the middle 80% of its filled states, over all its element's atoms, and its marks are the means around their 10% and 90% points. Its count includes its share of the bonds, so a formally empty shell has one too.", "Energies are from the Fermi level, and states are counted down to −12 eV, or −17 for In 5s and In 5p. A shell may have gaps between its marks, so its centre is a mean and needn't be a level. Weight in a distant band can pull a mark far out, and the centre too.", "Densities of states are of both spins, and are converged to about 5%, except beside narrow peaks and in dips. Those at the Fermi level are averaged over about 0.1 eV, so beside a steep edge they take in its tail.", "The rest of the states lies in shells that aren't named, such as most elements' outer s, or in no orbital, as between the atoms. Most metals' empty p shells aren't projected on, so their neighbours' counts and shares take in part of that weight.", "The empty d shell of Sr is projected on for the shares, and not for the counts.", "The d shell of Sr is wide enough to take in part of the neighbours' states, so its weight at the Fermi level can be too high.", "These states are calculated without spin–orbit coupling, which would split In 5p."], "values": {"filled_shells": {"Pd 4d": {"electrons_per_atom": 9.4, "centre_eV": -3.33, "lower_mark_eV": -4.5, "upper_mark_eV": -2.1}, "In 5s": {"electrons_per_atom": 1.1, "centre_eV": -5.62, "lower_mark_eV": -8.7, "upper_mark_eV": -1.6}, "In 5p": {"electrons_per_atom": 2.1, "centre_eV": -3.1, "lower_mark_eV": -7.3, "upper_mark_eV": -0.5}}, "states_at_the_fermi_level_per_eV_per_atom": 0.28, "mean_states_per_eV_per_atom_in_ranges_from_the_fermi_level": {"−1.5 to 0 eV": 0.44, "−0.3 to 0 eV": 0.34, "0 to 0.3 eV": 0.28, "0 to 1.5 eV": 0.3}, "shares_at_the_fermi_level_percent": {"In 5p": 59, "Pd 4d": 13, "Sr 4d": 12, "In 5s": 10, "the rest": 6}, "states_at_the_fermi_level_per_eV_per_atom_of_its_element": {"Sr 4d": 0.27, "Pd 4d": 0.15, "In 5s": 0.046, "In 5p": 0.27}}, "structure": {"cell": {"a": 4.378, "b": 7.998, "c": 10.794}, "sites": [["Sr", "2a", 0, 0, 0], ["Pd", "4j", 0.5, 0, 0.2569], ["In", "2d", 0.5, 0, 0.5], ["In", "8l", 0, 0.1945, 0.3478]], "relaxed_in": "r²SCAN", "starting_structure": "a calculated one from the Alexandria database"}, "ground_state": {"method": "r²SCAN", "program": "our DFT code", "energy_above_hull_meV_per_atom": 23, "magnetic_order": "none"}, "notes_on_the_results": {"notes": ["Within 1.5 eV of the Fermi level the density of states, per eV and atom and averaged over about 0.1 eV, is highest (0.53) at −1.10 eV. Within 1.5 eV of the Fermi level it is lowest (0.26) at +1.35 eV."]}, "run_times": {"this_property": ["Our DFT code, r²SCAN single point with density of states, 2 runs (8 atoms, 9×9×9 k-mesh, 17×17×17 k-mesh for the density of states): 62 to 89 s each on 16 vCPUs.", "Of these, the runs added for the analysis of the shells used 24 vCPU-minutes.", "Of these, the runs added for the analysis of the Fermi level used 17 vCPU-minutes."]}}